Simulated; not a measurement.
{"formula": "Rb3Ce2YS6", "space_group": "C2/m", "property": "magnetic ground state among collinear orders", "method": {"name": "r²SCAN+rVV10", "program": "our DFT code", "known_error": "On compounds of Ce, Yb and the actinides in our tests, it told rightly whether a magnet has a net moment or is an antiferromagnet in 29 of 41, and gave moments to 30 of 43 that have no magnetic order. Its competing phases and elements may have used any of our builds. Put on one zero, their energies agreed within 0.13 meV per atom in nine of ten, but about one magnetic run in fifty ended in another state."}, "notes": ["The moments are spins alone, and a site's is that within a sphere whose radius is about 0.4 of its atom's shortest bond.", "r²SCAN leaves the 4f electron of trivalent Ce at the Fermi level, which can make an insulator a metal. A partly filled 4f shell has several states in r²SCAN, and a calculation can end in one that is up to 0.1 eV per atom above the lowest.", "Beside the open 4f shell of trivalent Ce, Eu or Yb, the gap in r²SCAN+rVV10 usually opens at the 4f levels, and was 4 to 8 times too narrow in our tests on five oxides.", "The moment on Ce is the spin alone, without the orbital moment, which opposes the spin and is usually larger."], "caution": "Some of these results are doubtful; see the notes after them.", "structure": {"cell": {"a": 7.236, "b": 12.533, "c": 7.976, "beta": 107.61}, "sites": [["Rb", "2a", 0, 0, 0], ["Rb", "4g", 0, 0.3319, 0], ["Ce", "4h", 0, 0.1665, 0.5], ["Y", "2d", 0, 0.5, 0.5], ["S", "4i", 0.2422, 0, 0.6977], ["S", "8j", 0.2276, 0.3381, 0.6971]], "relaxed_in": "r²SCAN+rVV10", "starting_structure": "a calculated one from the Alexandria database"}, "values": {"magnetic_order": "ferromagnetic", "kind_of_order_is_decided_in_this_method": false, "net_moment_μB_per_formula_unit": 2.0, "magnetisation_T": 0.068, "site_moments_μB": {"Ce": 0.99}, "list_of_orders": [{"order": "parallel spins", "energy_meV_per_magnetic_atom": 0}, {"order": "spins opposed in none of the Ce–Ce pairs at 4.18 Å and all at 7.98 Å", "energy_meV_per_magnetic_atom": 0.0}, {"order": "spins opposed in 1/3 of the Ce–Ce pairs at 4.18 Å and none at 7.98 Å", "energy_meV_per_magnetic_atom": 0.2}, {"order": "spins opposed in all of the Ce–Ce pairs at 4.18 Å and all at 7.98 Å", "energy_meV_per_magnetic_atom": 0.2}]}, "ground_state": {"method": "r²SCAN+rVV10", "program": "our DFT code", "energy_above_hull_meV_per_atom": 4}, "repeats": [{"of": "relaxation and ground state", "report": ["VASP relaxed Rb₃Ce₂YS₆ again in r²SCAN+rVV10, from our DFT code's structure but with its own starting spins, with VASP's own PAW files and energies of the elements. Our DFT code's values are in brackets.", "It has space group C2/m, with a = 7.239 Å (7.236 Å), b = 12.537 Å (12.533 Å), c = 7.982 Å (7.976 Å), β = 107.60° (107.61°), and no atom shifted by more than 0.002 Å within the cell.", "Formation energy: −2.149 eV per atom (−2.142).", "Volume: 28.77 Å³ per atom (28.73).", "Gap: 0.73 eV (0.76).", "Net moment: 2.00 μB per formula unit (2.00).", "Largest site moment: 0.99 μB (0.99).", "Magnetism: undecided, since the lowest states are too close to rank with confidence. One has opposed spins and no net moment, and the results here are for another, which is ferromagnetic, with a net moment of 2.00 μB per formula unit (μ₀M = 0.068 T). The moments within atomic spheres, whose radii are about 0.4 of each atom's shortest bond and so grow with it, are Ce 0.99 μB.", "No state is clearly lower than this one, of those found from 14 collinear starts. On the structure relaxed from parallel spins, rougher runs with fewer k-points give the states these energies in meV per Ce, by the share of Ce–Ce pairs that are opposed: 2/3 at 4.18 Å and all at 7.98 Å, −0.3; 2/3 at 4.18 Å and none at 7.98 Å, −0.3; all at 4.18 Å and none at 7.98 Å, 0.0; parallel, 0. With each relaxed and with the full k-points, the lowest of them lies 0.1 meV per Ce below this state, which is too little to count. The gap depends on the order: in r²SCAN+rVV10 and on the same k-points, the other state, with opposed spins and no net moment, has a gap that is 0.10 eV wider. The list leaves out further states, from +0.1 up."], "run_times": {"this_calculation": ["VASP, r²SCAN+rVV10 single point, 2 runs (12 atoms, light settings): 9.0 min (45 k-points) and 17 min (18 k-points, spin-polarised) on 4 vCPUs (Intel Xeon).", "VASP, r²SCAN+rVV10 single point, 20 runs (spin-polarised): from 6.3 min (12 atoms, 45 k-points, light settings) to 74 min (24 atoms, 24 k-points, light settings) on 16 vCPUs, summing to 7.2 h.", "The learned potential PET-OMat, finite-difference Hessian to precondition DFT's relaxation (12 atoms): 16 s on 4 vCPUs (AMD EPYC).", "VASP, r²SCAN+rVV10 relaxation (12 atoms, 30 k-points, spin-polarised, 3 steps): 30 min on 16 vCPUs (AMD EPYC).", "VASP, r²SCAN+rVV10 single point with band energies (12 atoms, 63 k-points, bands at 184 k-points, spin-polarised): 23 min on 16 vCPUs (AMD EPYC).", "Together these used 131 vCPU-hours."]}}], "notes_on_the_results": {"notes": ["By their coarse meshes of k-points, the list's energies can be several meV off.", "The lowest orders that were compared lie within 1 meV per magnetic atom of each other, so in this method the crystal would order only below about 10 K, if at all, unless other pairs of spins couple more strongly.", "The magnetic order is undecided, since the lowest states are too close to rank with confidence. One of them has opposed spins and no net moment, and the values are for another.", "This is the lowest state found from 13 collinear starts. The list's distances and energies, per Ce, are from rougher runs with fewer k-points, on the structure relaxed from parallel spins. The gap depends on the order: in r²SCAN+rVV10 and on the same k-points, another state, with opposed spins and no net moment, has a gap that is 0.11 eV wider. The list leaves out further states, from +0.2 up."]}}